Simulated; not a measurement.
{"formula": "MgMnTe2", "space_group": "R3m", "property": "magnetic ground state among collinear orders", "method": {"name": "r²SCAN+rVV10", "program": "dft", "known_error": "On insulators without a U in our tests, it told rightly whether a magnet has a net moment or is an antiferromagnet in 124 of 135, missed measured ordered moments by 0.4 μB on average, and gave an order to 9 of 22 that really have none. Its competing phases and elements may have used any of our builds. Put on one zero, their energies agreed within 0.13 meV per atom in nine of ten, but about one magnetic run in fifty ended in another state."}, "notes": ["The moments are spins alone, and a site's is that within a sphere whose radius is about 0.4 of its atom's shortest bond.", "The values with spin–orbit coupling rest on a further run, with no atom moved and the spins started along c. All the others leave it out.", "Without a U, the gap in r²SCAN+rVV10 of a compound with moments on an open d shell can be several times too narrow.", "With spin–orbit coupling a gap in r²SCAN+rVV10 is usually too narrow, so it needn't be nearer the real one than the gap without."], "caution": "Some of these results are doubtful; see the notes after them.", "structure": {"cell": {"a": 4.499, "c": 22.043}, "sites": [["Mg", "3a", 0, 0, 0], ["Mn", "3a", 0, 0, 0.4995], ["Te", "3a", 0, 0, 0.1267], ["Te", "3a", 0, 0, 0.6231]], "relaxed_in": "r²SCAN+rVV10", "starting_structure": "a calculated one from the Alexandria database"}, "values": {"magnetic_order": "antiferromagnetic", "kind_of_order_is_decided_in_this_method": true, "net_moment_μB_per_formula_unit": 0.0, "site_moments_μB": {"Mn": [4.38, -4.38]}, "with_spin_orbit": {"sizes_of_spin_moments_μB": {"Mn": 4.38}}, "without_it_on_the_same_k_points": {"sizes_of_spin_moments_μB": {"Mn": 4.38}}, "list_of_orders": [{"order": "the ground state's order (spins opposed in 2/3 of the Mn–Mn pairs at 4.52 Å and 1/3 at 7.79 Å)", "energy_meV_per_magnetic_atom": -50}, {"order": "spins opposed in 2/3 of the Mn–Mn pairs at 4.52 Å and 2/3 at 7.79 Å", "energy_meV_per_magnetic_atom": -48}, {"order": "spins opposed in none of the Mn–Mn pairs at 4.52 Å and all at 7.79 Å", "energy_meV_per_magnetic_atom": -3.1}, {"order": "parallel spins", "energy_meV_per_magnetic_atom": 0}]}, "ground_state": {"method": "r²SCAN+rVV10", "program": "dft", "energy_above_hull_meV_per_atom": 23}, "notes_on_the_results": {"notes": ["By their coarse meshes of k-points, the list's energies can be several meV off.", "Spins are opposed in 2/3 of the Mn–Mn pairs at 4.50 Å. The spins form alternating (101) layers, 3.8 Å apart.", "This is the lowest state found from four collinear starts. The list's distances and energies, per Mn, are from rougher runs with fewer k-points, on the structure relaxed from parallel spins. With the two compared states relaxed and with the full k-points, this state lies 53 meV per Mn below parallel spins.", "By our own fit to the orders' energies, the Mn–Mn pairs at 4.52 Å favour opposed spins, yet this order has 1/3 of them parallel. So a non-collinear order, which this search leaves out, may be lower.", "In its magnetic order, a distortion strains the crystal by up to 0.4%, which is averaged out in the structure that is given."]}}